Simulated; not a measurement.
{"formula": "Y8GaGe3Se4", "space_group": "R-3m", "property": "Bader charges", "method": {"name": "r²SCAN+rVV10, with Bader's analysis of the density", "program": "our DFT code", "known_error": "In our tests on over 100 crystals, our DFT code's and VASP's mean charges of an element differed by 0.01 e in the median, and by about 0.3 e at most, in perchlorates, where our DFT code's match a calculation with all the electrons."}, "notes": ["A Bader charge is not an oxidation state: in a salt it's usually smaller, and in an alloy it also counts how the atoms share the space.", "Our own script averages the atoms' charges, and gives any maximum of the density on a bond between two like atoms of a non-metal or metalloid to those atoms.", "Electrons between the atoms, as in an electride, count as an atom's unless the density has a maximum there."], "values": {"mean_charges_e": {"Y": 1.73, "Ga": -1.81, "Ge": -2.03, "Se": -1.48}, "mean_basin_volumes_Å3": {"Y": 16.2, "Ga": 33.4, "Ge": 34.2, "Se": 32.6}}, "structure": {"cell": {"a": 8.169, "c": 20.545}, "sites": [["Y", "6c", 0, 0, 0.2551], ["Y", "18h", 0.1656, 0.8344, 0.5861], ["Ga", "3a", 0, 0, 0], ["Ge", "9e", 0.5, 0, 0], ["Se", "3b", 0, 0, 0.5], ["Se", "9d", 0.5, 0, 0.5]], "relaxed_in": "r²SCAN+rVV10", "starting_structure": "a calculated one from the Alexandria database"}, "ground_state": {"method": "r²SCAN+rVV10", "program": "our DFT code", "energy_above_hull_meV_per_atom": 62, "magnetic_order": "none"}, "run_times": {"this_property": ["Our DFT code, r²SCAN+rVV10 single point with Bader charges (16 atoms, 8×8×8 k-mesh): 53 s on 16 vCPUs (AMD EPYC)."]}}